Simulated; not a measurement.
{"material": "amorphous Hf₀.₈Al₀.₂O₁.₆₃N₀.₁₈ on 4H-SiC", "family": "amorphous insulators on GaN and silicon carbide", "design": {"channel": "4H-SiC", "host": "Hf", "guest": "Al", "share": 0.2, "nitrogen": 0.1}, "what": "one periodic stack of amorphous Hf₀.₈Al₀.₂O₁.₆₃N₀.₁₈ and 4H-SiC(0001), with two interfaces", "formula": "Al7Hf28C120H24N7O68Si120", "method": "Quenched from the melt with the learned potential PET-MAD, and partly relaxed in r²SCAN with the channel's inner planes held. The barriers use this stack's line-up, HSE06 edges for the channel, and dielectric-dependent PBE0 edges for the vibrating glass. The channel is two mirrored halves, whose backs are capped with hydrogen and face each other across a gap.", "check_against_measurements": {"summary": "Barriers for holes were compared with 18 photoemission values from three groups, mostly of simple oxides on GaN. A change of insulator within one group's values was 0.63 eV off, against 1.03 eV for predicting no change, but among the metal oxides alone it was hardly better than predicting no change. Barriers for electrons failed the same check (1.6 eV off, no better than no change), and oxynitrides, the interface's own dipole and the other properties are unchecked.", "properties": {"barrier for holes": {"bar": "missed, with an error in a change of 0.63 eV, where 0.5 was allowed and predicting no change gives 1.03", "least_change_taken_as_resolved": "0.65 eV"}}, "failed": {"barrier for electrons": "an error in a change of 1.63 eV, against a bar of 0.50 and 1.60 for predicting no change"}}, "known_limit": "Against 12 measured cases on GaN and SiC, ten of this method's conduction edges were within about 0.8 eV, as often high as low. MgO's was about 3 eV too low, and that of an oxide of Al and Ti 1.5 eV too high. So a change in the barrier for electrons between insulators was no better than predicting none.", "caveats": ["By our own rule, a cell is partly crystallised if its cations' strongest Bragg peak is over half a perfect crystal's. Glassy ones have 0.15 to 0.4 of it, and some lie between.", "The hybrid's gaps of these glasses can miss those of real films by about 2 eV either way. Silica's is 9.9 eV against a measured 8.9 (Afanas'ev and Stesmans, 2000), and MgO's barriers on GaN are 2.3 eV for holes and 0.1 for electrons, against a measured 1.2 and 2.8 (Supardan and colleagues, 2019)."], "against_photoemission": "This very pair wasn't compared. In the check's HfO₂ on 4H-SiC, the insulator's conduction edge over the channel's valence edge is 0.23 eV above one group's measured value, and the barrier for holes is 0.57 eV above one group's measured value. Nitrogen moves the valence edge, and this design may miss by another amount.", "quench_ps": 13.8, "partly_crystallised": false, "strongest_bragg_peak_of_the_cations": 0.285, "barriers_ev": {"electrons": 0.789, "holes": 1.464}, "r2scan_gap_at_one_k_point_ev": 2.893, "largest_force_left_ev_angstrom": 0.116, "structure_from_learned_potential": {"lattice_angstrom": [[9.228, 5.328, 0.0], [-9.228, 5.328, 0.0], [0.0, 0.0, 44.892]], "sites_fractional": [["Si", 0.0021, 0.5034, 0.6096], ["Si", 0.1676, 0.8324, 0.6125], ["Si", 0.005, 0.0013, 0.6114], ["Si", 0.167, 0.3363, 0.6095], ["Si", 0.3376, 0.6698, 0.6106], ["Si", 0.3385, 0.173, 0.611], ["Si", 0.5031, 0.5017, 0.6097], ["Si", 0.6699, 0.8345, 0.6099], ["Si", 0.5078, 0.0025, 0.6107], ["Si", 0.669, 0.3358, 0.6099], ["Si", 0.8369, 0.6692, 0.6101], ["Si", 0.8372, 0.1678, 0.6092], ["C", 0.1697, 0.6683, 0.5966], ["C", 0.3372, 0.0024, 0.5984], ["C", 0.1699, 0.1696, 0.5968], ["C", 0.336, 0.5019, 0.5966], ["C", 0.5043, 0.8356, 0.5962], ["C", 0.5027, 0.3359, 0.5959], ["C", 0.6695, 0.6683, 0.5965], ["C", 0.837, 0.0005, 0.5967], ["C", 0.6705, 0.1689, 0.5962], ["C", 0.8355, 0.5025, 0.5963], ["C", 0.0033, 0.8346, 0.5967], ["C", 0.0012, 0.336, 0.596], ["Si", 0.1671, 0.6672, 0.5546], ["Si", 0.3337, 0.0003, 0.5552], ["Si", 0.1673, 0.1669, 0.5546], ["Si", 0.3337, 0.5003, 0.5544], ["Si", 0.5006, 0.8338, 0.5543], ["Si", 0.5, 0.3335, 0.5541], ["Si", 0.6672, 0.667, 0.5543], ["Si", 0.8339, 0.9998, 0.5544], ["Si", 0.6669, 0.1668, 0.5542], ["Si", 0.8337, 0.5006, 0.5542], ["Si", 0.0008, 0.8335, 0.5547], ["Si", 0.0001, 0.3339, 0.554], ["C", 0.1667, 0.5, 0.5405], ["C", 0.3333, 0.8333, 0.5405], ["C", 0.1667, 1.0, 0.5405], ["C", 0.3333, 0.3333, 0.5405], ["C", 0.5, 0.6667, 0.5405], ["C", 0.5, 0.1667, 0.5405], ["C", 0.6667, 0.5, 0.5405], ["C", 0.8333, 0.8333, 0.5405], ["C", 0.6667, 1.0, 0.5405], ["C", 0.8333, 0.3333, 0.5405], ["C", 0.0, 0.6667, 0.5405], ["C", 0.0, 0.1667, 0.5405], ["Si", 0.1667, 0.5, 0.4983], ["Si", 0.3333, 0.8333, 0.4983], ["Si", 0.1667, 1.0, 0.4983], ["Si", 0.3333, 0.3333, 0.4983], ["Si", 0.5, 0.6667, 0.4983], ["Si", 0.5, 0.1667, 0.4983], ["Si", 0.6667, 0.5, 0.4983], ["Si", 0.8333, 0.8333, 0.4983], ["Si", 0.6667, 1.0, 0.4983], ["Si", 0.8333, 0.3333, 0.4983], ["Si", 0.0, 0.6667, 0.4983], ["Si", 0.0, 0.1667, 0.4983], ["C", 0.1667, 0.6667, 0.4842], ["C", 0.3333, 0.0, 0.4842], ["C", 0.1667, 0.1667, 0.4842], ["C", 0.3333, 0.5, 0.4842], ["C", 0.5, 0.8333, 0.4842], ["C", 0.5, 0.3333, 0.4842], ["C", 0.6667, 0.6667, 0.4842], ["C", 0.8333, 0.0, 0.4842], ["C", 0.6667, 0.1667, 0.4842], ["C", 0.8333, 0.5, 0.4842], ["C", 0.0, 0.8333, 0.4842], ["C", 0.0, 0.3333, 0.4842], ["Si", 0.1667, 0.6667, 0.4422], ["Si", 0.3333, 0.0, 0.4422], ["Si", 0.1667, 0.1667, 0.4422], ["Si", 0.3333, 0.5, 0.4422], ["Si", 0.5, 0.8333, 0.4422], ["Si", 0.5, 0.3333, 0.4422], ["Si", 0.6667, 0.6667, 0.4422], ["Si", 0.8333, 0.0, 0.4422], ["Si", 0.6667, 0.1667, 0.4422], ["Si", 0.8333, 0.5, 0.4422], ["Si", 0.0, 0.8333, 0.4422], ["Si", 0.0, 0.3333, 0.4422], ["C", 1.0, 0.5, 0.4283], ["C", 0.1667, 0.8333, 0.4283], ["C", 0.0, 0.0, 0.4283], ["C", 0.1667, 0.3333, 0.4283], ["C", 0.3333, 0.6667, 0.4283], ["C", 0.3333, 0.1667, 0.4283], ["C", 0.5, 0.5, 0.4283], ["C", 0.6667, 0.8333, 0.4283], ["C", 0.5, 1.0, 0.4283], ["C", 0.6667, 0.3333, 0.4283], ["C", 0.8333, 0.6667, 0.4283], ["C", 0.8333, 0.1667, 0.4283], ["Si", 1.0, 0.5, 0.3861], ["Si", 0.1667, 0.8333, 0.3861], ["Si", 0.0, 0.0, 0.3861], ["Si", 0.1667, 0.3333, 0.3861], ["Si", 0.3333, 0.6667, 0.3861], ["Si", 0.3333, 0.1667, 0.3861], ["Si", 0.5, 0.5, 0.3861], ["Si", 0.6667, 0.8333, 0.3861], ["Si", 0.5, 1.0, 0.3861], ["Si", 0.6667, 0.3333, 0.3861], ["Si", 0.8333, 0.6667, 0.3861], ["Si", 0.8333, 0.1667, 0.3861], ["C", 0.1667, 0.6667, 0.372], ["C", 0.3333, 0.0, 0.372], ["C", 0.1667, 0.1667, 0.372], ["C", 0.3333, 0.5, 0.372], ["C", 0.5, 0.8333, 0.372], ["C", 0.5, 0.3333, 0.372], ["C", 0.6667, 0.6667, 0.372], ["C", 0.8333, 0.0, 0.372], ["C", 0.6667, 0.1667, 0.372], ["C", 0.8333, 0.5, 0.372], ["C", 0.0, 0.8333, 0.372], ["C", 0.0, 0.3333, 0.372], ["H", 0.1667, 0.6667, 0.3482], ["H", 0.3333, 0.0, 0.3482], ["H", 0.1667, 0.1667, 0.3482], ["H", 0.3333, 0.5, 0.3482], ["H", 0.5, 0.8333, 0.3482], ["H", 0.5, 0.3333, 0.3482], ["H", 0.6667, 0.6667, 0.3482], ["H", 0.8333, 0.0, 0.3482], ["H", 0.6667, 0.1667, 0.3482], ["H", 0.8333, 0.5, 0.3482], ["H", 0.0, 0.8333, 0.3482], ["H", 0.0, 0.3333, 0.3482], ["Si", 0.9924, 0.497, 0.0004], ["Si", 0.1583, 0.8306, 0.9991], ["Si", 0.9934, 0.0001, 0.9997], ["Si", 0.1606, 0.3335, 0.0], ["Si", 0.3262, 0.6651, 0.0006], ["Si", 0.3268, 0.1688, 0.9985], ["Si", 0.4959, 0.4994, 0.997], ["Si", 0.6653, 0.8355, 0.0007], ["Si", 0.4954, 0.0018, 0.9992], ["Si", 0.661, 0.3321, 0.0001], ["Si", 0.8288, 0.6658, 0.9989], ["Si", 0.8255, 0.1689, 0.0005], ["C", 0.161, 0.6658, 0.0139], ["C", 0.3278, 0.9996, 0.0121], ["C", 0.1612, 0.1663, 0.014], ["C", 0.3307, 0.5005, 0.013], ["C", 0.4956, 0.8337, 0.013], ["C", 0.4951, 0.3342, 0.0129], ["C", 0.662, 0.6661, 0.0126], ["C", 0.829, 0.0021, 0.0143], ["C", 0.6596, 0.1657, 0.0145], ["C", 0.8276, 0.4994, 0.0136], ["C", 0.9949, 0.8331, 0.0137], ["C", 0.9943, 0.3326, 0.0142], ["Si", 0.1656, 0.6666, 0.0561], ["Si", 0.3323, 0.0002, 0.0553], ["Si", 0.1658, 0.1665, 0.0558], ["Si", 0.3334, 0.4999, 0.0556], ["Si", 0.4994, 0.8337, 0.0559], ["Si", 0.4989, 0.3337, 0.0554], ["Si", 0.6657, 0.6661, 0.0555], ["Si", 0.833, 0.0005, 0.0562], ["Si", 0.6653, 0.1663, 0.0563], ["Si", 0.8323, 0.5, 0.0559], ["Si", 0.9993, 0.8333, 0.0558], ["Si", 0.999, 0.333, 0.0561], ["C", 0.1667, 0.5, 0.07], ["C", 0.3333, 0.8333, 0.07], ["C", 0.1667, 1.0, 0.07], ["C", 0.3333, 0.3333, 0.07], ["C", 0.5, 0.6667, 0.07], ["C", 0.5, 0.1667, 0.07], ["C", 0.6667, 0.5, 0.07], ["C", 0.8333, 0.8333, 0.07], ["C", 0.6667, 1.0, 0.07], ["C", 0.8333, 0.3333, 0.07], ["C", 0.0, 0.6667, 0.07], ["C", 0.0, 0.1667, 0.07], ["Si", 0.1667, 0.5, 0.1122], ["Si", 0.3333, 0.8333, 0.1122], ["Si", 0.1667, 1.0, 0.1122], ["Si", 0.3333, 0.3333, 0.1122], ["Si", 0.5, 0.6667, 0.1122], ["Si", 0.5, 0.1667, 0.1122], ["Si", 0.6667, 0.5, 0.1122], ["Si", 0.8333, 0.8333, 0.1122], ["Si", 0.6667, 1.0, 0.1122], ["Si", 0.8333, 0.3333, 0.1122], ["Si", 0.0, 0.6667, 0.1122], ["Si", 0.0, 0.1667, 0.1122], ["C", 0.1667, 0.6667, 0.1262], ["C", 0.3333, 0.0, 0.1262], ["C", 0.1667, 0.1667, 0.1262], ["C", 0.3333, 0.5, 0.1262], ["C", 0.5, 0.8333, 0.1262], ["C", 0.5, 0.3333, 0.1262], ["C", 0.6667, 0.6667, 0.1262], ["C", 0.8333, 0.0, 0.1262], ["C", 0.6667, 0.1667, 0.1262], ["C", 0.8333, 0.5, 0.1262], ["C", 0.0, 0.8333, 0.1262], ["C", 0.0, 0.3333, 0.1262], ["Si", 0.1667, 0.6667, 0.1683], ["Si", 0.3333, 0.0, 0.1683], ["Si", 0.1667, 0.1667, 0.1683], ["Si", 0.3333, 0.5, 0.1683], ["Si", 0.5, 0.8333, 0.1683], ["Si", 0.5, 0.3333, 0.1683], ["Si", 0.6667, 0.6667, 0.1683], ["Si", 0.8333, 0.0, 0.1683], ["Si", 0.6667, 0.1667, 0.1683], ["Si", 0.8333, 0.5, 0.1683], ["Si", 0.0, 0.8333, 0.1683], ["Si", 0.0, 0.3333, 0.1683], ["C", 1.0, 0.5, 0.1822], ["C", 0.1667, 0.8333, 0.1822], ["C", 0.0, 0.0, 0.1822], ["C", 0.1667, 0.3333, 0.1822], ["C", 0.3333, 0.6667, 0.1822], ["C", 0.3333, 0.1667, 0.1822], ["C", 0.5, 0.5, 0.1822], ["C", 0.6667, 0.8333, 0.1822], ["C", 0.5, 1.0, 0.1822], ["C", 0.6667, 0.3333, 0.1822], ["C", 0.8333, 0.6667, 0.1822], ["C", 0.8333, 0.1667, 0.1822], ["Si", 1.0, 0.5, 0.2243], ["Si", 0.1667, 0.8333, 0.2243], ["Si", 0.0, 0.0, 0.2243], ["Si", 0.1667, 0.3333, 0.2243], ["Si", 0.3333, 0.6667, 0.2243], ["Si", 0.3333, 0.1667, 0.2243], ["Si", 0.5, 0.5, 0.2243], ["Si", 0.6667, 0.8333, 0.2243], ["Si", 0.5, 1.0, 0.2243], ["Si", 0.6667, 0.3333, 0.2243], ["Si", 0.8333, 0.6667, 0.2243], ["Si", 0.8333, 0.1667, 0.2243], ["C", 0.1667, 0.6667, 0.2384], ["C", 0.3333, 0.0, 0.2384], ["C", 0.1667, 0.1667, 0.2384], ["C", 0.3333, 0.5, 0.2384], ["C", 0.5, 0.8333, 0.2384], ["C", 0.5, 0.3333, 0.2384], ["C", 0.6667, 0.6667, 0.2384], ["C", 0.8333, 0.0, 0.2384], ["C", 0.6667, 0.1667, 0.2384], ["C", 0.8333, 0.5, 0.2384], ["C", 0.0, 0.8333, 0.2384], ["C", 0.0, 0.3333, 0.2384], ["H", 0.1667, 0.6667, 0.2622], ["H", 0.3333, 0.0, 0.2622], ["H", 0.1667, 0.1667, 0.2622], ["H", 0.3333, 0.5, 0.2622], ["H", 0.5, 0.8333, 0.2622], ["H", 0.5, 0.3333, 0.2622], ["H", 0.6667, 0.6667, 0.2622], ["H", 0.8333, 0.0, 0.2622], ["H", 0.6667, 0.1667, 0.2622], ["H", 0.8333, 0.5, 0.2622], ["H", 0.0, 0.8333, 0.2622], ["H", 0.0, 0.3333, 0.2622], ["O", 0.2731, 0.3539, 0.7511], ["Hf", 0.1303, 0.6339, 0.9358], ["O", 0.5269, 0.003, 0.6476], ["Hf", 0.9755, 0.3417, 0.6767], ["O", 0.5327, 0.8898, 0.7026], ["Hf", 0.9911, 0.6566, 0.6799], ["O", 0.2292, 0.0499, 0.8572], ["O", 0.54, 0.3042, 0.712], ["N", 0.4945, 0.6747, 0.9052], ["O", 0.1274, 0.5115, 0.902], ["O", 0.0416, 0.6422, 0.7573], ["O", 0.0725, 0.0777, 0.7547], ["Hf", 0.3495, 0.1018, 0.8181], ["O", 0.0184, 0.3278, 0.7498], ["O", 0.3468, 0.1916, 0.648], ["O", 0.2496, 0.2359, 0.8154], ["Hf", 0.4925, 0.4529, 0.9167], ["Hf", 0.3462, 0.8268, 0.6758], ["O", 0.3455, 0.6539, 0.7456], ["O", 0.8946, 0.7668, 0.7599], ["O", 0.3214, 0.6743, 0.9631], ["O", 0.3153, 0.8841, 0.7473], ["N", 0.9784, 0.9987, 0.9612], ["O", 0.0559, 0.7331, 0.9068], ["O", 0.6103, 0.4797, 0.7556], ["O", 0.9261, 0.155, 0.7032], ["O", 0.6691, 0.9407, 0.8588], ["O", 0.5753, 0.1155, 0.7479], ["Al", 0.2337, 0.2115, 0.7756], ["O", 0.677, 0.0029, 0.9183], ["O", 0.5071, 0.5058, 0.6467], ["N", 0.6296, 0.7669, 0.7581], ["O", 0.0166, 0.0028, 0.6473], ["O", 0.7142, 0.1826, 0.6931], ["Hf", 0.8026, 0.2345, 0.7369], ["O", 0.8324, 0.6659, 0.6472], ["O", 0.189, 0.9434, 0.7965], ["O", 0.1585, 0.3335, 0.964], ["Hf", 0.3163, 0.3763, 0.6774], ["O", 0.7553, 0.3637, 0.7615], ["Al", 0.554, 0.2767, 0.7513], ["Hf", 0.6717, 0.7582, 0.8772], ["O", 0.6751, 0.8323, 0.6473], ["O", 0.4, 0.2026, 0.7759], ["N", 0.2902, 0.316, 0.902], ["O", 0.9935, 0.5012, 0.6468], ["Hf", 0.4654, 0.5497, 0.748], ["O", 0.4539, 0.5502, 0.7952], ["Hf", 0.5092, 0.8994, 0.7505], ["Hf", 0.7261, 0.0027, 0.6793], ["Hf", 0.6231, 0.1803, 0.932], ["O", 0.4998, 0.0024, 0.9612], ["O", 0.4974, 0.4989, 0.9603], ["Hf", 0.8222, 0.561, 0.7435], ["O", 0.7732, 0.8582, 0.7], ["O", 0.9566, 0.1394, 0.9155], ["O", 0.4535, 0.0694, 0.899], ["Al", 0.5107, 0.9161, 0.8382], ["O", 0.8357, 0.8367, 0.9039], ["O", 0.8065, 0.162, 0.9638], ["N", 0.2117, 0.1941, 0.6995], ["O", 0.9921, 0.4952, 0.9641], ["Hf", 0.3065, 0.6151, 0.8804], ["O", 0.5218, 0.8689, 0.8007], ["O", 0.3128, 0.4646, 0.8517], ["O", 0.4856, 0.55, 0.7014], ["O", 0.5794, 0.328, 0.9079], ["Hf", 0.8334, 0.9046, 0.7432], ["O", 0.1595, 0.3458, 0.6462], ["Hf", 0.5396, 0.1962, 0.6783], ["O", 0.3489, 0.6832, 0.6466], ["O", 0.1677, 0.4165, 0.7003], ["Hf", 0.1334, 0.5407, 0.7353], ["Al", 0.5593, 0.2207, 0.8728], ["O", 0.3216, 0.7916, 0.9123], ["Hf", 0.4959, 0.819, 0.9369], ["N", 0.9279, 0.4568, 0.7075], ["Al", 0.1067, 0.2378, 0.7273], ["Hf", 0.1624, 0.1871, 0.9372], ["Hf", 0.9685, 0.8268, 0.9352], ["Hf", 0.8273, 0.1209, 0.8817], ["O", 0.9964, 0.184, 0.8551], ["O", 0.3461, 0.7827, 0.8543], ["O", 0.8452, 0.1663, 0.646], ["Hf", 0.1944, 0.2306, 0.861], ["O", 0.6012, 0.5449, 0.8748], ["O", 0.6486, 0.709, 0.8311], ["O", 0.4974, 0.3015, 0.844], ["O", 0.1807, 0.6794, 0.6987], ["O", 0.8323, 0.671, 0.9624], ["O", 0.7921, 0.6115, 0.7016], ["Al", 0.829, 0.027, 0.945], ["Hf", 0.2458, 0.924, 0.8913], ["O", 0.6604, 0.3324, 0.6458], ["O", 0.6571, 0.3173, 0.9638], ["Hf", 0.129, 0.864, 0.7558], ["O", 0.7625, 0.0419, 0.7524], ["N", 0.1612, 0.8219, 0.6505], ["Hf", 0.165, 0.0119, 0.6777], ["O", 0.3159, 0.176, 0.9623], ["O", 0.5076, 0.0787, 0.8394], ["O", 0.0574, 0.8487, 0.7075], ["O", 0.7317, 0.2373, 0.8853], ["Al", 0.5819, 0.7419, 0.7975], ["O", 0.1387, 0.8119, 0.9623], ["Hf", 0.6698, 0.6627, 0.6762], ["O", 0.1505, 0.0057, 0.9145], ["O", 0.3552, 0.0149, 0.6892], ["O", 0.6717, 0.8535, 0.9634], ["Hf", 0.4925, 0.4833, 0.8343]]}, "structure_after_r2scan": {"lattice_angstrom": [[9.228, 5.328, 0.0], [-9.228, 5.328, 0.0], [0.0, 0.0, 44.892]], "sites_fractional": [["Si", 0.0027, 0.5017, 0.6098], ["Si", 0.1681, 0.8306, 0.6128], ["Si", 0.0054, 1.0, 0.6116], ["Si", 0.1677, 0.3348, 0.6095], ["Si", 0.3378, 0.6681, 0.6106], ["Si", 0.3389, 0.1719, 0.6111], ["Si", 0.5041, 0.5005, 0.6096], ["Si", 0.67, 0.8327, 0.61], ["Si", 0.5081, 0.0012, 0.6108], ["Si", 0.6695, 0.3345, 0.6103], ["Si", 0.8381, 0.6679, 0.6102], ["Si", 0.8374, 0.1662, 0.6095], ["C", 0.1701, 0.6668, 0.5967], ["C", 0.3375, 0.0013, 0.5987], ["C", 0.17, 0.1682, 0.5969], ["C", 0.3365, 0.5008, 0.5966], ["C", 0.5044, 0.8343, 0.5964], ["C", 0.5034, 0.3347, 0.5961], ["C", 0.6704, 0.6673, 0.5965], ["C", 0.8373, 0.9993, 0.5969], ["C", 0.671, 0.168, 0.5965], ["C", 0.836, 0.501, 0.5965], ["C", 0.0039, 0.8338, 0.5969], ["C", 0.0016, 0.3344, 0.5962], ["Si", 0.1671, 0.6669, 0.5547], ["Si", 0.3338, 0.0, 0.5554], ["Si", 0.1673, 0.1667, 0.5547], ["Si", 0.3337, 0.5001, 0.5544], ["Si", 0.5007, 0.8336, 0.5544], ["Si", 0.5002, 0.3333, 0.5543], ["Si", 0.6674, 0.6668, 0.5543], ["Si", 0.834, 0.9995, 0.5546], ["Si", 0.6671, 0.1667, 0.5544], ["Si", 0.8338, 0.5003, 0.5544], ["Si", 0.0009, 0.8333, 0.5548], ["Si", 0.0001, 0.3336, 0.5541], ["C", 0.1667, 0.5, 0.5405], ["C", 0.3333, 0.8333, 0.5405], ["C", 0.1667, 1.0, 0.5405], ["C", 0.3333, 0.3333, 0.5405], ["C", 0.5, 0.6667, 0.5405], ["C", 0.5, 0.1667, 0.5405], ["C", 0.6667, 0.5, 0.5405], ["C", 0.8333, 0.8333, 0.5405], ["C", 0.6667, 1.0, 0.5405], ["C", 0.8333, 0.3333, 0.5405], ["C", 0.0, 0.6667, 0.5405], ["C", 0.0, 0.1667, 0.5405], ["Si", 0.1667, 0.5, 0.4983], ["Si", 0.3333, 0.8333, 0.4983], ["Si", 0.1667, 1.0, 0.4983], ["Si", 0.3333, 0.3333, 0.4983], ["Si", 0.5, 0.6667, 0.4983], ["Si", 0.5, 0.1667, 0.4983], ["Si", 0.6667, 0.5, 0.4983], ["Si", 0.8333, 0.8333, 0.4983], ["Si", 0.6667, 1.0, 0.4983], ["Si", 0.8333, 0.3333, 0.4983], ["Si", 0.0, 0.6667, 0.4983], ["Si", 0.0, 0.1667, 0.4983], ["C", 0.1667, 0.6667, 0.4842], ["C", 0.3333, 0.0, 0.4842], ["C", 0.1667, 0.1667, 0.4842], ["C", 0.3333, 0.5, 0.4842], ["C", 0.5, 0.8333, 0.4842], ["C", 0.5, 0.3333, 0.4842], ["C", 0.6667, 0.6667, 0.4842], ["C", 0.8333, 0.0, 0.4842], ["C", 0.6667, 0.1667, 0.4842], ["C", 0.8333, 0.5, 0.4842], ["C", 0.0, 0.8333, 0.4842], ["C", 0.0, 0.3333, 0.4842], ["Si", 0.1667, 0.6667, 0.4422], ["Si", 0.3333, 0.0, 0.4422], ["Si", 0.1667, 0.1667, 0.4422], ["Si", 0.3333, 0.5, 0.4422], ["Si", 0.5, 0.8333, 0.4422], ["Si", 0.5, 0.3333, 0.4422], ["Si", 0.6667, 0.6667, 0.4422], ["Si", 0.8333, 0.0, 0.4422], ["Si", 0.6667, 0.1667, 0.4422], ["Si", 0.8333, 0.5, 0.4422], ["Si", 0.0, 0.8333, 0.4422], ["Si", 0.0, 0.3333, 0.4422], ["C", 1.0, 0.5, 0.4283], ["C", 0.1667, 0.8333, 0.4283], ["C", 0.0, 0.0, 0.4283], ["C", 0.1667, 0.3333, 0.4283], ["C", 0.3333, 0.6667, 0.4283], ["C", 0.3333, 0.1667, 0.4283], ["C", 0.5, 0.5, 0.4283], ["C", 0.6667, 0.8333, 0.4283], ["C", 0.5, 1.0, 0.4283], ["C", 0.6667, 0.3333, 0.4283], ["C", 0.8333, 0.6667, 0.4283], ["C", 0.8333, 0.1667, 0.4283], ["Si", 1.0, 0.5, 0.3861], ["Si", 0.1667, 0.8333, 0.3861], ["Si", 0.0, 0.0, 0.3861], ["Si", 0.1667, 0.3333, 0.3861], ["Si", 0.3333, 0.6667, 0.3861], ["Si", 0.3333, 0.1667, 0.3861], ["Si", 0.5, 0.5, 0.3861], ["Si", 0.6667, 0.8333, 0.3861], ["Si", 0.5, 1.0, 0.3861], ["Si", 0.6667, 0.3333, 0.3861], ["Si", 0.8333, 0.6667, 0.3861], ["Si", 0.8333, 0.1667, 0.3861], ["C", 0.1667, 0.6667, 0.372], ["C", 0.3333, 0.0, 0.372], ["C", 0.1667, 0.1667, 0.372], ["C", 0.3333, 0.5, 0.372], ["C", 0.5, 0.8333, 0.372], ["C", 0.5, 0.3333, 0.372], ["C", 0.6667, 0.6667, 0.372], ["C", 0.8333, 0.0, 0.372], ["C", 0.6667, 0.1667, 0.372], ["C", 0.8333, 0.5, 0.372], ["C", 0.0, 0.8333, 0.372], ["C", 0.0, 0.3333, 0.372], ["H", 0.1667, 0.6667, 0.3482], ["H", 0.3333, 0.0, 0.3482], ["H", 0.1667, 0.1667, 0.3482], ["H", 0.3333, 0.5, 0.3482], ["H", 0.5, 0.8333, 0.3482], ["H", 0.5, 0.3333, 0.3482], ["H", 0.6667, 0.6667, 0.3482], ["H", 0.8333, 0.0, 0.3482], ["H", 0.6667, 0.1667, 0.3482], ["H", 0.8333, 0.5, 0.3482], ["H", 0.0, 0.8333, 0.3482], ["H", 0.0, 0.3333, 0.3482], ["Si", 0.9941, 0.4964, 0.0005], ["Si", 0.1599, 0.8292, 0.9994], ["Si", 0.9949, 0.9988, 0.0001], ["Si", 0.1619, 0.3325, 0.0004], ["Si", 0.3282, 0.6644, 0.0009], ["Si", 0.3279, 0.1677, 0.9991], ["Si", 0.4973, 0.498, 0.9974], ["Si", 0.6662, 0.8341, 0.0011], ["Si", 0.4966, 0.0004, 0.9994], ["Si", 0.6618, 0.3305, 0.0005], ["Si", 0.8298, 0.6647, 0.9993], ["Si", 0.8269, 0.1678, 0.0009], ["C", 0.1627, 0.6648, 0.0141], ["C", 0.329, 0.9986, 0.0123], ["C", 0.1623, 0.1655, 0.0143], ["C", 0.3318, 0.4996, 0.0131], ["C", 0.4969, 0.8328, 0.0133], ["C", 0.4964, 0.333, 0.0133], ["C", 0.6631, 0.6651, 0.0129], ["C", 0.83, 0.0011, 0.0145], ["C", 0.6608, 0.1646, 0.0147], ["C", 0.8288, 0.4984, 0.0137], ["C", 0.9963, 0.832, 0.0139], ["C", 0.9954, 0.3318, 0.0144], ["Si", 0.1658, 0.6663, 0.0561], ["Si", 0.3325, 0.9999, 0.0554], ["Si", 0.1658, 0.1662, 0.056], ["Si", 0.3335, 0.4998, 0.0556], ["Si", 0.4995, 0.8335, 0.0559], ["Si", 0.4991, 0.3335, 0.0555], ["Si", 0.6659, 0.6659, 0.0555], ["Si", 0.8331, 0.0004, 0.0563], ["Si", 0.6653, 0.166, 0.0563], ["Si", 0.8324, 0.4998, 0.0559], ["Si", 0.9995, 0.8332, 0.0559], ["Si", 0.9991, 0.3328, 0.0562], ["C", 0.1667, 0.5, 0.07], ["C", 0.3333, 0.8333, 0.07], ["C", 0.1667, 1.0, 0.07], ["C", 0.3333, 0.3333, 0.07], ["C", 0.5, 0.6667, 0.07], ["C", 0.5, 0.1667, 0.07], ["C", 0.6667, 0.5, 0.07], ["C", 0.8333, 0.8333, 0.07], ["C", 0.6667, 1.0, 0.07], ["C", 0.8333, 0.3333, 0.07], ["C", 0.0, 0.6667, 0.07], ["C", 0.0, 0.1667, 0.07], ["Si", 0.1667, 0.5, 0.1122], ["Si", 0.3333, 0.8333, 0.1122], ["Si", 0.1667, 1.0, 0.1122], ["Si", 0.3333, 0.3333, 0.1122], ["Si", 0.5, 0.6667, 0.1122], ["Si", 0.5, 0.1667, 0.1122], ["Si", 0.6667, 0.5, 0.1122], ["Si", 0.8333, 0.8333, 0.1122], ["Si", 0.6667, 1.0, 0.1122], ["Si", 0.8333, 0.3333, 0.1122], ["Si", 0.0, 0.6667, 0.1122], ["Si", 0.0, 0.1667, 0.1122], ["C", 0.1667, 0.6667, 0.1262], ["C", 0.3333, 0.0, 0.1262], ["C", 0.1667, 0.1667, 0.1262], ["C", 0.3333, 0.5, 0.1262], ["C", 0.5, 0.8333, 0.1262], ["C", 0.5, 0.3333, 0.1262], ["C", 0.6667, 0.6667, 0.1262], ["C", 0.8333, 0.0, 0.1262], ["C", 0.6667, 0.1667, 0.1262], ["C", 0.8333, 0.5, 0.1262], ["C", 0.0, 0.8333, 0.1262], ["C", 0.0, 0.3333, 0.1262], ["Si", 0.1667, 0.6667, 0.1683], ["Si", 0.3333, 0.0, 0.1683], ["Si", 0.1667, 0.1667, 0.1683], ["Si", 0.3333, 0.5, 0.1683], ["Si", 0.5, 0.8333, 0.1683], ["Si", 0.5, 0.3333, 0.1683], ["Si", 0.6667, 0.6667, 0.1683], ["Si", 0.8333, 0.0, 0.1683], ["Si", 0.6667, 0.1667, 0.1683], ["Si", 0.8333, 0.5, 0.1683], ["Si", 0.0, 0.8333, 0.1683], ["Si", 0.0, 0.3333, 0.1683], ["C", 1.0, 0.5, 0.1822], ["C", 0.1667, 0.8333, 0.1822], ["C", 0.0, 0.0, 0.1822], ["C", 0.1667, 0.3333, 0.1822], ["C", 0.3333, 0.6667, 0.1822], ["C", 0.3333, 0.1667, 0.1822], ["C", 0.5, 0.5, 0.1822], ["C", 0.6667, 0.8333, 0.1822], ["C", 0.5, 1.0, 0.1822], ["C", 0.6667, 0.3333, 0.1822], ["C", 0.8333, 0.6667, 0.1822], ["C", 0.8333, 0.1667, 0.1822], ["Si", 1.0, 0.5, 0.2243], ["Si", 0.1667, 0.8333, 0.2243], ["Si", 0.0, 0.0, 0.2243], ["Si", 0.1667, 0.3333, 0.2243], ["Si", 0.3333, 0.6667, 0.2243], ["Si", 0.3333, 0.1667, 0.2243], ["Si", 0.5, 0.5, 0.2243], ["Si", 0.6667, 0.8333, 0.2243], ["Si", 0.5, 1.0, 0.2243], ["Si", 0.6667, 0.3333, 0.2243], ["Si", 0.8333, 0.6667, 0.2243], ["Si", 0.8333, 0.1667, 0.2243], ["C", 0.1667, 0.6667, 0.2384], ["C", 0.3333, 0.0, 0.2384], ["C", 0.1667, 0.1667, 0.2384], ["C", 0.3333, 0.5, 0.2384], ["C", 0.5, 0.8333, 0.2384], ["C", 0.5, 0.3333, 0.2384], ["C", 0.6667, 0.6667, 0.2384], ["C", 0.8333, 0.0, 0.2384], ["C", 0.6667, 0.1667, 0.2384], ["C", 0.8333, 0.5, 0.2384], ["C", 0.0, 0.8333, 0.2384], ["C", 0.0, 0.3333, 0.2384], ["H", 0.1667, 0.6667, 0.2622], ["H", 0.3333, 0.0, 0.2622], ["H", 0.1667, 0.1667, 0.2622], ["H", 0.3333, 0.5, 0.2622], ["H", 0.5, 0.8333, 0.2622], ["H", 0.5, 0.3333, 0.2622], ["H", 0.6667, 0.6667, 0.2622], ["H", 0.8333, 0.0, 0.2622], ["H", 0.6667, 0.1667, 0.2622], ["H", 0.8333, 0.5, 0.2622], ["H", 0.0, 0.8333, 0.2622], ["H", 0.0, 0.3333, 0.2622], ["O", 0.2801, 0.3463, 0.752], ["Hf", 0.1364, 0.6299, 0.9358], ["O", 0.5274, 0.001, 0.6479], ["Hf", 0.984, 0.3388, 0.6763], ["O", 0.5368, 0.8816, 0.7023], ["Hf", 0.9936, 0.6509, 0.6797], ["O", 0.2349, 0.0399, 0.8579], ["O", 0.5528, 0.2948, 0.7134], ["N", 0.5009, 0.6686, 0.9053], ["O", 0.1358, 0.5056, 0.9029], ["O", 0.0483, 0.6328, 0.758], ["O", 0.0793, 0.071, 0.7552], ["Hf", 0.3536, 0.0894, 0.8182], ["O", 0.0273, 0.3235, 0.75], ["O", 0.3463, 0.1899, 0.6483], ["O", 0.2549, 0.2236, 0.8156], ["Hf", 0.5012, 0.4481, 0.9172], ["Hf", 0.3492, 0.8242, 0.6758], ["O", 0.3546, 0.6445, 0.746], ["O", 0.9012, 0.7559, 0.7603], ["O", 0.3267, 0.6746, 0.9635], ["O", 0.3222, 0.8723, 0.7484], ["N", 0.9811, 0.9967, 0.9617], ["O", 0.0614, 0.7312, 0.9076], ["O", 0.6192, 0.47, 0.757], ["O", 0.9321, 0.154, 0.7031], ["O", 0.677, 0.9345, 0.8594], ["O", 0.5845, 0.1061, 0.7499], ["Al", 0.2409, 0.2031, 0.7758], ["O", 0.6817, 0.0, 0.9188], ["O", 0.5096, 0.5041, 0.6465], ["N", 0.6398, 0.7573, 0.7577], ["O", 0.0176, 0.0007, 0.6477], ["O", 0.7132, 0.1712, 0.694], ["Hf", 0.8098, 0.2249, 0.737], ["O", 0.8359, 0.6641, 0.6473], ["O", 0.1929, 0.9304, 0.7971], ["O", 0.1598, 0.3313, 0.9644], ["Hf", 0.3207, 0.3719, 0.6767], ["O", 0.7667, 0.3556, 0.7622], ["Al", 0.564, 0.2677, 0.7526], ["Hf", 0.6792, 0.7512, 0.8772], ["O", 0.6754, 0.8283, 0.6474], ["O", 0.4072, 0.1937, 0.7765], ["N", 0.2995, 0.312, 0.9026], ["O", 0.9962, 0.4982, 0.647], ["Hf", 0.4743, 0.5397, 0.7481], ["O", 0.4637, 0.5427, 0.7954], ["Hf", 0.5187, 0.8897, 0.7503], ["Hf", 0.7305, 0.9976, 0.679], ["Hf", 0.6312, 0.178, 0.9329], ["O", 0.5027, 0.0001, 0.9615], ["O", 0.5003, 0.4969, 0.9608], ["Hf", 0.8295, 0.5499, 0.7432], ["O", 0.7793, 0.8534, 0.6994], ["O", 0.9596, 0.1381, 0.9166], ["O", 0.4591, 0.0649, 0.9003], ["Al", 0.5206, 0.908, 0.8378], ["O", 0.8408, 0.8354, 0.9043], ["O", 0.8089, 0.1597, 0.9642], ["N", 0.2183, 0.1917, 0.6998], ["O", 0.9958, 0.4952, 0.9643], ["Hf", 0.3131, 0.6056, 0.8803], ["O", 0.5346, 0.8623, 0.8005], ["O", 0.325, 0.4568, 0.8519], ["O", 0.4933, 0.5393, 0.7017], ["O", 0.5894, 0.3237, 0.9083], ["Hf", 0.844, 0.8948, 0.7423], ["O", 0.1609, 0.3427, 0.6463], ["Hf", 0.5442, 0.191, 0.6785], ["O", 0.3484, 0.6792, 0.6467], ["O", 0.1759, 0.4141, 0.7004], ["Hf", 0.1426, 0.5374, 0.7351], ["Al", 0.5654, 0.2121, 0.8733], ["O", 0.3268, 0.7859, 0.9119], ["Hf", 0.5003, 0.8159, 0.9364], ["N", 0.9328, 0.4504, 0.7079], ["Al", 0.1145, 0.2349, 0.7278], ["Hf", 0.1649, 0.1867, 0.9376], ["Hf", 0.9732, 0.8244, 0.9358], ["Hf", 0.8339, 0.115, 0.8818], ["O", 0.0082, 0.1781, 0.8568], ["O", 0.3593, 0.7696, 0.8535], ["O", 0.8465, 0.1641, 0.6463], ["Hf", 0.2062, 0.2247, 0.8611], ["O", 0.6103, 0.5386, 0.8754], ["O", 0.6569, 0.7019, 0.8313], ["O", 0.498, 0.2904, 0.8455], ["O", 0.1853, 0.6774, 0.6992], ["O", 0.8345, 0.6704, 0.9629], ["O", 0.797, 0.6075, 0.7018], ["Al", 0.8314, 0.024, 0.9455], ["Hf", 0.2509, 0.9221, 0.8926], ["O", 0.663, 0.3307, 0.6463], ["O", 0.6572, 0.3138, 0.9644], ["Hf", 0.1354, 0.8538, 0.756], ["O", 0.7716, 0.0311, 0.7517], ["N", 0.1633, 0.8193, 0.651], ["Hf", 0.1686, 0.0093, 0.6776], ["O", 0.3157, 0.1738, 0.9631], ["O", 0.5111, 0.0675, 0.8402], ["O", 0.0623, 0.8471, 0.7081], ["O", 0.7395, 0.2315, 0.8846], ["Al", 0.5926, 0.7337, 0.7972], ["O", 0.1418, 0.8096, 0.9627], ["Hf", 0.6746, 0.6579, 0.6758], ["O", 0.1571, 0.0044, 0.9158], ["O", 0.3581, 0.0117, 0.6897], ["O", 0.6737, 0.8515, 0.9639], ["Hf", 0.5046, 0.4769, 0.8343]]}, "definitions": "The barrier for holes is the channel's valence edge less the insulator's, and that for electrons is the insulator's conduction edge less the channel's. By our own rule, the glass's valence edge passes over one filled level for every 20 anions, which in oxides usually puts it 0.2 to 0.7 eV under the highest, and with nitrogen can put it further. Its conduction edge passes over up to as many empty levels that are spread over fewer than ten atoms.", "run_times": ["r²SCAN and HSE06 on the channel's crystal (8 atoms): 8 s on 16 vCPUs (Intel Xeon).", "melt, quench and vibrations of the glass with PET-MAD, 6 runs (104 atoms): 1,847 to 2,560 s each on 4 vCPUs (AMD EPYC).", "r²SCAN relaxation of the glass in the DFT code, 6 runs (104 atoms): 311 to 890 s each on 16 vCPUs (Intel Xeon).", "levels of the glass in the DFT code, once with HSE06 and twice with dielectric-dependent PBE0, 6 runs (104 atoms): 558 to 690 s each on 16 vCPUs (Intel Xeon).", "melt and quench of the insulator on the channel with PET-MAD, 10 runs (278 atoms): 797 to 2,827 s each on 16 vCPUs (AMD EPYC, Intel Xeon).", "r²SCAN relaxation of the stack in the DFT code, 10 runs (374 atoms): 244 to 750 s each on 16 vCPUs (Intel Xeon)."]}